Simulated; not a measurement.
{"formula": "KCuMnTe3", "space_group": "P2_1/m", "property": "Bader charges", "method": {"name": "r²SCAN+rVV10, with Bader's analysis of the density", "program": "our DFT code", "known_error": "In our tests on over 100 crystals, our DFT code's and VASP's mean charges of an element differed by 0.01 e in the median, and by about 0.3 e at most, in perchlorates, where our DFT code's match a calculation with all the electrons."}, "notes": ["Sites are numbered by element in the order of the structure's list, and are given only where an element's atoms differ by 0.05 e or more.", "A Bader charge is not an oxidation state: in a salt it's usually smaller, and in an alloy it also counts how the atoms share the space.", "Our own script averages the atoms' charges, and gives any maximum of the density on a bond between two like atoms of a non-metal or metalloid to those atoms.", "Electrons between the atoms, as in an electride, count as an atom's unless the density has a maximum there.", "The values leave out spin–orbit coupling.", "The remaining notes are on the crystal's structure and ground state.", "r²SCAN+rVV10 can give a metal moments that are too large, or that the real one lacks, and can choose the wrong order."], "values": {"mean_charges_e": {"K": 0.79, "Cu": 0.19, "Mn": 0.94, "Te": -0.64}, "charges_of_unlike_sites_e": {"Te1": -0.72, "Te2": -0.61, "Te3": -0.58}, "mean_basin_volumes_Å3": {"K": 22.0, "Cu": 14.8, "Mn": 12.4, "Te": 39.6}}, "structure": {"cell": {"a": 9.062, "b": 4.031, "c": 9.865, "beta": 111.02}, "sites": [["K", "2e", 0.2181, 0.25, 0.2609], ["Cu", "2e", 0.0682, 0.25, 0.587], ["Mn", "2e", 0.6817, 0.25, 0.1518], ["Te", "2e", 0.1204, 0.25, 0.8682], ["Te", "2e", 0.5321, 0.25, 0.8568], ["Te", "2e", 0.7646, 0.25, 0.4462]], "relaxed_in": "r²SCAN+rVV10", "starting_structure": "a calculated one from the Alexandria database"}, "ground_state": {"method": "r²SCAN+rVV10", "program": "our DFT code", "energy_above_hull_meV_per_atom": 35, "magnetic_order": "ferromagnetic"}, "run_times": {"this_property": ["Our DFT code, r²SCAN+rVV10 single point with Bader charges (12 atoms, 336 k-points, spin-polarised): 1.7 min on 16 vCPUs (Intel Xeon)."]}}